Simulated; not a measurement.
{"formula": "Au2CuGe", "space_group": "P4/mmm", "property": "relaxed structure and formation energy", "method": {"name": "r²SCAN", "program": "dft", "known_error": "On alloys and other crystals with few anions or none in our tests, it missed measured formation enthalpies by 0.05 eV per atom and volumes by 1.5% on average. Its competing phases and elements may have used any of our builds. Put on one zero, their energies agreed within 0.13 meV per atom in nine of ten, but about one magnetic run in fifty ended in another state."}, "notes": ["A learned potential took the relaxation's first steps, and DFT finished it. No distortion of lower symmetry was looked for, except any that an order of spins or orbitals brings, so the crystal may be unstable against one.", "The values with spin–orbit coupling rest on a further run, with no atom moved. All the others leave it out.", "The hull is built from a list of measured and predicted phases of these elements, in the same method. Most of those were relaxed by a learned potential and then loosely by DFT, which in a few left the potential's cell as it was.", "In our tests the cohesive energies of 22 transition metals missed by 0.4 eV per atom on average, and a compound carries its elements' errors in proportion.", "The states at the Fermi level are averaged over about 0.1 eV.", "The formation energy is relative to fcc Au, fcc Cu and diamond Ge.", "Our list of phases has no other structure of this formula, so none was compared."], "structure": {"cell": {"a": 3.391, "c": 5.649}, "sites": [["Au", "2g", 0, 0, 0.2406], ["Cu", "1c", 0.5, 0.5, 0], ["Ge", "1d", 0.5, 0.5, 0.5]], "relaxed_in": "r²SCAN", "before_relaxation": {"source": "a calculated one from the Alexandria database", "space_group": "P4/mmm", "cell": {"a": 3.378, "c": 5.887}, "sites": [["Au", "2g", 0, 0, 0.238], ["Cu", "1c", 0.5, 0.5, 0], ["Ge", "1d", 0.5, 0.5, 0.5]]}}, "values": {"formation_energy_eV_per_atom": 0.102, "energy_above_hull_meV_per_atom": 137, "cohesive_energy_eV_per_atom": 3.55, "band_gap_eV": 0.0, "states_at_fermi_level_per_eV_per_atom": 0.28, "unenhanced_sommerfeld_coefficient_mJ_per_K2_per_mol_of_atoms": 0.66, "density_g_per_cm3": 13.55, "volume_Å3_per_atom": 16.24, "magnetic_order": "none", "formation_energy_with_spin_orbit_eV_per_atom": 0.099, "band_gap_with_spin_orbit_eV": 0.0, "states_at_fermi_level_with_spin_orbit_per_eV_per_atom": 0.3, "dimensions_of_bonding": 3, "is_polar": false, "nearest_neighbours_Å": {"Au–Au": 2.72, "Au–Cu": 2.76, "Au–Ge": 2.81}, "neighbours": {"Au": "2 Au at 2.72 and 2.93 Å, 4 Cu at 2.76 Å and 4 Ge at 2.81 Å", "Cu": "8 Au at 2.76 Å and 2 Ge at 2.82 Å", "Ge": "8 Au at 2.81 Å and 2 Cu at 2.82 Å"}, "shortest_distances_of_other_pairs_Å": {"Cu–Cu": 3.39, "Ge–Ge": 3.39}, "lowest_mixture_of_other_formulas": [{"formula": "CuAu2", "space_group": "I4/mmm", "share_of_atoms": 0.75, "formation_energy_eV_per_atom": -0.046, "structure_is_from": "Alexandria"}, {"formula": "Ge", "share_of_atoms": 0.25}], "energy_above_that_mixture_meV_per_atom": 137}, "notes_on_the_results": {"notes": ["No lower state came from starting with parallel spins."]}, "run_times": {"relaxation_and_ground_state": ["The learned potential PET-MAD, first guess at the structure, which DFT may not use (4 atoms): 13 s on 4 vCPUs (AMD EPYC).", "r²SCAN single point, 4 runs (4 atoms): from 7 s (128 k-points, spin-polarised) to 9 s (512 k-points, spin-polarised, light settings) on 4 vCPUs (AMD EPYC), summing to 32 s.", "r²SCAN relaxation (4 atoms, 576 k-points, 7 steps): 12 s on 4 vCPUs (AMD EPYC).", "r²SCAN relaxation (4 atoms, 3,136 k-points, 5 steps): 10 s on 16 vCPUs (AMD EPYC).", "r²SCAN single point with band energies (4 atoms, 640 k-points, bands at 306 k-points): 12 s on 4 vCPUs (AMD EPYC).", "r²SCAN single point with density of states (4 atoms, 2,250 k-points): 18 s on 4 vCPUs (AMD EPYC).", "r²SCAN+SOC single point with density of states (4 atoms, 2,250 k-points): 24 s on 16 vCPUs (AMD EPYC).", "Together these used 15 vCPU-minutes."]}}